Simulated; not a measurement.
{"formula": "AcCO", "space_group": "C2/m", "property": "electric field gradients and quadrupole couplings", "method": {"name": "r²SCAN", "program": "dft", "known_error": "In our tests on 74 crystals, 83 quadrupole couplings of various elements lay typically 10% from the measured ones, and within 25% four times in five, though small ones can be far off."}, "notes": ["The gradients are for atoms at rest. Vzz is the tensor's principal value of largest size. A coupling is the size of eQVzz/h, for the isotope's tabulated quadrupole moment Q (Stone, IAEA, INDC(NDS)-0833, 2021).", "We haven't compared a gradient at Ac with measurement, so the known error doesn't cover it.", "The values leave out spin–orbit coupling.", "The remaining notes are on the crystal's structure and ground state.", "The gap in r²SCAN is typically 20 to 30% too narrow, by our tests."], "values": {"sites": {"Ac": {"Vzz_1e21_V_per_m2": 10.7, "asymmetry": 0.28}, "C": {"Vzz_1e21_V_per_m2": -6.63, "asymmetry": 0.01}, "O": {"Vzz_1e21_V_per_m2": -0.6, "asymmetry": 0.35, "Vzz_axis": "towards a neighbouring Ac", "isotope": "17O", "quadrupole_coupling_size_MHz": 0.374, "highest_NQR_line_MHz": 0.11}}}, "structure": {"cell": {"a": 7.339, "b": 4.167, "c": 7.582, "beta": 94.96}, "sites": [["Ac", "4i", 0.1828, 0, 0.2094], ["C", "4i", 0.4632, 0, 0.5714], ["O", "4i", 0.1542, 0, 0.8801]], "relaxed_in": "r²SCAN", "starting_structure": "a guess, made by putting other elements into another crystal's structure, and relaxing or resizing it with learned potentials"}, "ground_state": {"method": "r²SCAN", "program": "dft", "energy_above_hull_meV_per_atom": 0, "magnetic_order": "none"}, "notes_on_the_results": {"notes": ["By Löwdin's projections, O's p orbital along the axis of Vzz holds 1.62 electrons, and the two across it 1.61 each on average. These counts move charge from anions to cations, so they compare only between sites with like neighbours, and to about 0.03 electron. In our tests an imbalance of under 0.2 electron followed the gradient poorly."]}, "run_times": {"this_property": ["r²SCAN single point with electric field gradients (6 atoms, 324 k-points): 5 s on 4 vCPUs (AMD EPYC).", "r²SCAN single point (6 atoms, 324 k-points): 8 s on 4 vCPUs (AMD EPYC).", "Together these used 52 vCPU-seconds."]}}